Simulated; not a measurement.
{"formula": "Cu3Ga3Te4Se2", "space_group": "C2", "property": "effective masses", "method": {"name": "r²SCAN+rVV10 without spin–orbit coupling or phonons, as the bare bands' conductivity masses, averaged over each edge's carriers at 300 K", "program": "The DFT code and BoltzTraP2 26.3.1"}, "notes": ["A carrier's mass is the harmonic mean over directions.", "The distance to the next band is the least at one k-point, among the states within 0.1 eV of the edge.", "Spin–orbit coupling on its heavy atoms can change the masses markedly.", "The remaining notes are on the crystal's structure and ground state.", "r²SCAN+rVV10 puts Cu's and Ag's filled d levels too high, so such a compound's gap is typically 0.6 to 1.1 eV too narrow, and can close.", "With spin–orbit coupling a gap in r²SCAN+rVV10 is usually too narrow, so it needn't be nearer the real one than the gap without."], "caution": "Some of these results are doubtful; see the notes after them.", "values": {"electron_mass_mₑ": 0.093, "electron_masses_by_direction_mₑ": {"at 28° from [10−1]": 0.086, "at 37° from the normal to the ab plane": 0.095, "along b": 0.097}, "electron_density_of_states_mass_mₑ": 0.084, "effective_density_of_conduction_states_at_300_K_per_cm3": 6.1e+17, "conduction_bottom_at": "Γ", "distance_to_the_next_conduction_band_eV": 0.72, "hole_mass_mₑ": 0.53, "hole_masses_by_direction_mₑ": {"at 32° from the normal to the ab plane": 0.4, "along b": 0.54, "at 23° from [10−1]": 0.72}, "hole_density_of_states_mass_mₑ": 0.86, "effective_density_of_valence_states_at_300_K_per_cm3": 2e+19, "valence_top_at": "Γ", "distance_to_the_next_valence_band_eV": 0.0}, "structure": {"cell": {"a": 35.382, "b": 5.875, "c": 5.86, "beta": 99.27}, "sites": [["Cu", "4c", 0.0363, 0, 0.2854], ["Cu", "4c", 0.1253, 0.5145, 0.3844], ["Cu", "4c", 0.2057, 0.5201, 0.9399], ["Ga", "4c", 0.0385, 0.498, 0.7887], ["Ga", "4c", 0.1246, 0.9961, 0.865], ["Ga", "4c", 0.2066, 0.9907, 0.4686], ["Te", "4c", 0.0812, 0.2501, 0.5629], ["Te", "4c", 0.0811, 0.7529, 0.0913], ["Te", "4c", 0.1663, 0.2633, 0.1652], ["Te", "4c", 0.2499, 0.2538, 0.7637], ["Se", "2a", 0, 0.2501, 0], ["Se", "2b", 0, 0.7478, 0.5], ["Se", "4c", 0.1649, 0.7494, 0.6637]], "relaxed_in": "r²SCAN+rVV10", "starting_structure": "a calculated one from the Materials Project"}, "ground_state": {"method": "r²SCAN+rVV10", "program": "dft", "energy_above_hull_meV_per_atom": 17, "magnetic_order": "none"}, "notes_on_the_results": {"notes": ["The gap of these bands, 0.65 eV, is well under HSE06's with spin–orbit coupling, 1.11, so a light band's mass is probably too light.", "The remaining notes are on the crystal's structure and ground state.", "The ground state's band edges weren't searched for again with spin–orbit coupling, so its gap with that may be too wide."], "on_the_method": {"known_error": "These bands' gap is far from HSE06's, which our tests don't cover, and a light band's mass can then be off by a factor of two or more."}}, "run_times": {"this_property": ["r²SCAN+rVV10 single point with band energies, 6 runs (24 atoms, 42 k-points): from 38 s (bands at 31 k-points) to 4.2 min (bands at 320 k-points) on 16 vCPUs (AMD EPYC), summing to 16 min.", "BoltzTraP2, band interpolation and Boltzmann transport (24 atoms, 5 bands, 692 irreducible k-points): 14 s on 4 vCPUs (Intel Xeon).", "Together these used 4.3 vCPU-hours."]}}